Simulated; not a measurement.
{"formula": "CaIn2Te4", "space_group": "I4/m", "property": "orbital make-up of the electronic states", "method": {"name": "r²SCAN+rVV10, with Löwdin's projections of the states", "program": "our DFT code", "known_error": "In our tests on 61 crystals, our DFT code and VASP agreed within 0.05 eV on a centre and 1 point on a share nine times in ten, but another choice of orbitals often changes a share by 10 to 60% of itself, and typically moves a centre by 0.1 eV, or by 0.3 for an early metal's d and 0.7 for a metal's p."}, "notes": ["Our DFT code projects the states on free atoms' orbitals, made orthogonal by Löwdin's method, and our own script averages over energy, so counts and shares are approximate.", "A shell's centre is the mean energy of the middle 80% of its filled states, over all its element's atoms, and its marks are the means around their 10% and 90% points. Its count includes its share of the bonds, so a formally empty shell has one too.", "Energies are from the valence-band top, and states are counted down to −17 eV. A shell may have gaps between its marks, so its centre is a mean and needn't be a level. Weight in a distant band can pull a mark far out, and the centre too.", "The shares of the highest filled and the lowest empty state are means over any states that are degenerate with them. Those within 0.3 eV can differ, since a flatter band nearby can outweigh that state.", "The rest of the states lies in shells that aren't named, such as most elements' outer s, or in no orbital, as between the atoms. Most metals' empty p shells aren't projected on, so their neighbours' counts and shares take in part of that weight.", "The empty d shell of Ca is projected on for the shares, and not for the counts.", "The d shell of Ca is wide enough to take in part of the neighbours' states, so its weight in the filled states can be too high.", "These states are calculated without spin–orbit coupling, which would split In 5p and Te 5p.", "The remaining notes are on the crystal's structure and ground state.", "The gap in r²SCAN+rVV10 is typically 20 to 30% too narrow, by our tests.", "With spin–orbit coupling a gap in r²SCAN+rVV10 is usually too narrow, so it needn't be nearer the real one than the gap without."], "structure": {"cell": {"a": 8.396, "c": 7.19}, "sites": [["Ca", "2a", 0, 0, 0], ["In", "4d", 0, 0.5, 0.25], ["Te", "8h", 0.1898, 0.3246, 0]], "relaxed_in": "r²SCAN+rVV10", "starting_structure": "a calculated one from the Alexandria database"}, "values": {"filled_shells": {"In 5s": {"electrons_per_atom": 1.1, "centre_eV": -5.45, "lower_mark_eV": -10.9, "upper_mark_eV": -3.1}, "In 5p": {"electrons_per_atom": 1.7, "centre_eV": null, "lower_mark_eV": null, "upper_mark_eV": -1.0}, "Te 5s": {"electrons_per_atom": 1.8, "centre_eV": -10.25, "lower_mark_eV": -11.1, "upper_mark_eV": -6.8}, "Te 5p": {"electrons_per_atom": 4.6, "centre_eV": -1.62, "lower_mark_eV": -4.1, "upper_mark_eV": -0.5}}, "shares_within_0.3_eV_of_the_valence_band_top_percent": {"Te 5p": 90, "In 5p": 4, "Ca 3d": 3, "Te 5s": 1, "the rest": 2}, "shares_within_0.3_eV_of_the_conduction_band_bottom_percent": {"Te 5p": 45, "In 5s": 44, "Ca 3d": 2, "In 5p": 1, "the rest": 8}, "shares_of_the_highest_filled_state_percent": {"Te 5p": 87, "In 5p": 12, "the rest": 1}, "shares_of_the_lowest_empty_state_percent": {"In 5s": 48, "Te 5p": 45, "the rest": 8}}, "ground_state": {"method": "r²SCAN+rVV10", "program": "our DFT code", "energy_above_hull_meV_per_atom": 92, "magnetic_order": "none"}, "notes_on_the_results": {"notes": ["Part of In 5p lies far down, among the s bands, which pull its lower mark down to −10.5 eV, and can pull its centre too, which comes out at −4.32 eV, so neither is given as a value.", "The remaining notes are on the crystal's structure and ground state.", "Another structure of this formula, one built by analogy with a form of SrIn₂Te₄, in space group Cccm, lies 59 meV per atom below the crystal."]}, "run_times": {"this_property": ["Our DFT code, r²SCAN+rVV10 single point with density of states, 2 runs (7 atoms, 5×5×5 k-mesh, 10×10×10 k-mesh for the density of states): 13 to 32 s each on 16 vCPUs.", "Of these, the runs added for the analysis of the shells (methods run: r²SCAN+rVV10) used 3.5 vCPU-minutes.", "Of these, the runs added for the analysis of the band edges (methods run: r²SCAN+rVV10) used 8.5 vCPU-minutes.", "A calculation may also rest on runs that weren't added for it."]}}